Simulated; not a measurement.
{"series": "Ions by the loss of H from GaH2L (L neutral), in the gas", "what_changes": "the ligand L", "about": "These values are gathered from the members' own records, and the series may have further members that aren't given here. A pair of members is compared in the methods that have both. The methods disagree on it if two put it in opposite orders, each by more than any stated margin, and it's otherwise too close to tell if one is within that margin. Signs are counted likewise. A percentage is null where the mean size is within the margin. Agreement between methods doesn't show that they're right.", "quantities": [{"quantity": "the threshold at 0 K of dissociative attachment, with the electron on what is lost, in eV"}, {"quantity": "the threshold at 0 K of dissociative ionisation, in eV", "methods_and_checks": ["A threshold is the least energy that an electron has to bring for the parts at rest, with no barrier or resonance calculated, and a negative one means that the step gives out energy. Single points in PySCF, in a triple-zeta basis with diffuse functions (quadruple zeta for CCSD(T)), on ωB97X-D3(BJ) structures, with a shared spin–orbit shift and, unless the value is vertical, zero-point energy. A member may never have been made. Each ion has the lowest form that any start reached. Other isomers weren't searched for, and may lie lower. The check that follows covers only the members that are marked as within it. On 16 measured thresholds of dissociative ionisation (of halomethanes, three hydrides and three carbonyls), ωB97M-V is off by a mean of 0.25 eV (2.1%), which passes the limit of 3% that was set beforehand, as do its trends."], "members": [{"member": "e⁻ + GaH2(PH3) → GaH(PH3)⁺ + H + 2 e⁻ (L = PH3, phosphine)", "ωB97M-V": 9.19, "PBE0-D3(BJ)": 9.15, "r²SCAN-D4": 9.31, "B2GP-PLYP-D3(BJ)": 9.09, "CCSD(T)": 9.28}, {"member": "e⁻ + GaH2(AsH3) → GaH(AsH3)⁺ + H + 2 e⁻ (L = AsH3, arsine)", "ωB97M-V": 9.21, "PBE0-D3(BJ)": 9.15, "r²SCAN-D4": 9.31, "B2GP-PLYP-D3(BJ)": 9.11, "CCSD(T)": 9.29}, {"member": "e⁻ + GaH2(NH3) → GaH(NH3)⁺ + H + 2 e⁻ (L = NH3, ammine)", "ωB97M-V": 8.93, "PBE0-D3(BJ)": 8.87, "r²SCAN-D4": 9.0, "B2GP-PLYP-D3(BJ)": 8.85, "CCSD(T)": 9.02}, {"member": "e⁻ + GaH2(NMe3) → GaH(NMe3)⁺ + H + 2 e⁻ (L = NMe3, trimethylamine)", "ωB97M-V": 8.65, "PBE0-D3(BJ)": 8.56, "r²SCAN-D4": 8.7, "B2GP-PLYP-D3(BJ)": 8.53, "CCSD(T)": 8.72}, {"member": "e⁻ + GaH2(OH2) → GaH(OH2)⁺ + H + 2 e⁻ (L = OH2, aqua)", "ωB97M-V": 9.11, "PBE0-D3(BJ)": 9.06, "r²SCAN-D4": 9.19, "B2GP-PLYP-D3(BJ)": 9.02, "CCSD(T)": 9.18}], "agreement": {"margin": 0.05, "all methods": {"on_each_member's_sign": {"agree": 5, "disagree": 0}, "on_each_pair's_order": {"agree": 9, "disagree": 0, "too_close_to_tell": 1}}, "PBE0-D3(BJ) against ωB97M-V": {"on_each_member's_sign": {"agree": 5, "disagree": 0}, "on_each_pair's_order": {"agree": 9, "disagree": 0, "too_close_to_tell": 1}, "mean_difference": -0.06, "mean_absolute_difference_as_percent_of_the_mean_size": 0.7, "mean_absolute_difference_in_changes_between_members_as_percent_of_their_mean_size": 8.0}, "r²SCAN-D4 against ωB97M-V": {"on_each_member's_sign": {"agree": 5, "disagree": 0}, "on_each_pair's_order": {"agree": 9, "disagree": 0, "too_close_to_tell": 1}, "mean_difference": 0.084, "mean_absolute_difference_as_percent_of_the_mean_size": 0.9, "mean_absolute_difference_in_changes_between_members_as_percent_of_their_mean_size": 12.3}, "B2GP-PLYP-D3(BJ) against ωB97M-V": {"on_each_member's_sign": {"agree": 5, "disagree": 0}, "on_each_pair's_order": {"agree": 9, "disagree": 0, "too_close_to_tell": 1}, "mean_difference": -0.098, "mean_absolute_difference_as_percent_of_the_mean_size": 1.1, "mean_absolute_difference_in_changes_between_members_as_percent_of_their_mean_size": 6.5}, "CCSD(T) against ωB97M-V": {"on_each_member's_sign": {"agree": 5, "disagree": 0}, "on_each_pair's_order": {"agree": 9, "disagree": 0, "too_close_to_tell": 1}, "mean_difference": 0.08, "mean_absolute_difference_as_percent_of_the_mean_size": 0.9, "mean_absolute_difference_in_changes_between_members_as_percent_of_their_mean_size": 4.3}}}, {"quantity": "the threshold at 0 K of dissociative attachment, with the electron on what remains, in eV"}]}